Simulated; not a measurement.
{"formula": "Eu2B5O9Br", "space_group": "Pnn2", "property": "surface energy and band edges", "of": {"face": "(0 1 0)", "terminations": ["2 O, with EuB at 0.48 Å beneath it as cut", "O, with BO at 0.85 Å beneath it as cut"]}, "method": {"name": "r²SCAN on a slab", "program": "dft"}, "notes": ["The slab's two sides differ, so its energy and stress are their means, and any pair of numbers is in the order of the terminations.", "The slab is bare and stoichiometric. A learned potential (PET-OMat) chose its cut.", "The remaining notes are on the crystal's structure and ground state.", "r²SCAN can make the volume of a compound of divalent Eu 5% too small.", "r²SCAN puts europium's filled 4f states too high, so the real gap may be much wider than r²SCAN's.", "r²SCAN can choose the wrong magnetic order, or give one to a crystal that really has none."], "caution": "Some of these results are doubtful; see the notes after them.", "structure": {"cell": {"a": 11.377, "b": 11.508, "c": 6.48}, "sites": [["Eu", "4c", 0.0519, 0.2454, 0], ["Eu", "4c", 0.2376, 0.4665, 0.3444], ["B", "4c", 0.0015, 0.7502, 0.4687], ["B", "4c", 0.1734, 0.7248, 0.6963], ["B", "4c", 0.2006, 0.813, 0.3444], ["B", "4c", 0.2212, 0.2048, 0.5282], ["B", "4c", 0.2365, 0.0358, 0.3054], ["O", "4c", 0.0459, 0.715, 0.6533], ["O", "4c", 0.0725, 0.7924, 0.3158], ["O", "4c", 0.1158, 0.2622, 0.4249], ["O", "4c", 0.1799, 0.7535, 0.9143], ["O", "4c", 0.2125, 0.0763, 0.4977], ["O", "4c", 0.2282, 0.2214, 0.7479], ["O", "4c", 0.228, 0.8148, 0.5662], ["O", "4c", 0.2319, 0.9231, 0.244], ["O", "4c", 0.2318, 0.6122, 0.65], ["Br", "2a", 0, 0, 0.8669], ["Br", "2b", 0, 0.5, 0.1278]], "relaxed_in": "r²SCAN", "starting_structure": "a calculated one from the Materials Project", "slab": {"atoms": 136, "thickness_A": 23.0, "surface_cell": {"a": 6.48, "b": 11.38, "gamma": 90.0}}}, "values": {"mean_surface_energy_J_per_m2": null, "ionisation_energy_eV": null, "electron_affinity_eV": null}, "ground_state": {"method": "r²SCAN", "program": "dft", "energy_above_hull_meV_per_atom": 0, "magnetic_order": "ferromagnetic"}, "notes_on_the_results": {"notes": ["As cut, the slab has an electric field inside, from a polar cut or from charge that passes between its sides, and it wasn't relaxed. Another termination of this face needn't have one. Such a field tilts a slab's levels, and makes its energy depend on its thickness. So its figures are unreliable, and none is given as a value.", "The cut breaks 6.8 Eu–O (2.54 to 3.03 Å), 4.1 B–O (1.39 to 1.50 Å) and 2.7 Eu–Br (3.01 to 3.10 Å) bonds per nm², for the two new faces together."], "on_the_method": {"known_error": "None applies, since it gives no value."}}, "run_times": {"this_property": ["The learned potential PET-OMat, first guess at the structure, which DFT may not use (68 atoms): 13 s on 4 vCPUs (Intel Xeon).", "The learned potential PET-OMat, screening and relaxations of candidate slabs, 6 runs: from 10 s (at most 96 atoms) to 13 min (at most 200 atoms, 4 faces) on 16 vCPUs, summing to 29 min.", "r²SCAN single point, 19 runs (spin-polarised): from 37 s (68 atoms, 24 k-points) to 14 min (204 atoms, 8 k-points, cell with vacuum) on 16 vCPUs, summing to 99 min.", "r²SCAN single point, 9 runs (spin-polarised, cell with vacuum): from 11 min (136 atoms, 45 k-points) to 47 min (204 atoms, 36 k-points) on 32 vCPUs, summing to 3.9 h.", "r²SCAN relaxation in a fixed cell, 5 runs (spin-polarised, cell with vacuum): from 1.8 min (68 atoms, 6 k-points, 9 steps) to 17 min (136 atoms, 18 k-points, 6 steps) on 16 vCPUs, summing to 39 min.", "r²SCAN relaxation in a fixed cell, 2 runs (204 atoms, spin-polarised, cell with vacuum): 14 min (12 k-points, 5 steps) and 33 min (18 k-points, 8 steps) on 32 vCPUs (Intel Xeon).", "r²SCAN single point with band energies, 2 runs (204 atoms, spin-polarised, cell with vacuum): 29 min (25 k-points, bands at 12 k-points) and 38 min (36 k-points, bands at 17 k-points) on 32 vCPUs (Intel Xeon).", "r²SCAN single point with band energies (68 atoms, 8 k-points, bands at 1 k-point, spin-polarised): 30 s on 16 vCPUs (Intel Xeon).", "HSE06 single point, 2 runs (8 k-points, spin-polarised): 66 s (68 atoms) and 60 min (136 atoms, cell with vacuum) on 32 vCPUs.", "Together these used 264 vCPU-hours.", "These runs were for 7 cuts of its faces together."]}}